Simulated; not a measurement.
{"formula": "Ca3Cu2Ga4", "space_group": "C2/m", "property": "electric field gradients and quadrupole couplings", "method": {"name": "r²SCAN", "program": "dft", "known_error": "In our tests on 74 crystals, 83 quadrupole couplings of various elements lay typically 10% from the measured ones, and within 25% four times in five, though small ones can be far off."}, "notes": ["The gradients are for atoms at rest. Vzz is the tensor's principal value of largest size. A coupling is the size of eQVzz/h, for the isotope's tabulated quadrupole moment Q (Stone, IAEA, INDC(NDS)-0833, 2021). A site's number counts its element's sites in the structure's order."], "caution": "Some of these results are doubtful; see the notes after them.", "values": {"sites": {"Ca1": {"Vzz_1e21_V_per_m2": -2.15, "asymmetry": 0.65, "isotope": "43Ca", "quadrupole_coupling_size_MHz": 2.12, "highest_NQR_line_MHz": 0.434}, "Ca2": {"Vzz_1e21_V_per_m2": 0.63, "asymmetry": 0.16, "isotope": "43Ca", "quadrupole_coupling_size_MHz": 0.62, "highest_NQR_line_MHz": 0.133}, "Cu": {"Vzz_1e21_V_per_m2": 2.77, "asymmetry": 0.57, "Vzz_axis": "towards a neighbouring Ga", "isotope": "63Cu", "quadrupole_coupling_size_MHz": 14.7, "highest_NQR_line_MHz": 7.77}, "Ga1": {"Vzz_1e21_V_per_m2": -8.14, "asymmetry": 0.27, "isotope": "69Ga", "quadrupole_coupling_size_MHz": 33.6, "highest_NQR_line_MHz": 17.0}, "Ga2": {"Vzz_1e21_V_per_m2": -3.16, "asymmetry": 0.96, "isotope": "69Ga", "quadrupole_coupling_size_MHz": 13.1, "highest_NQR_line_MHz": 7.47}}}, "structure": {"cell": {"a": 10.621, "b": 4.332, "c": 8.453, "beta": 105.61}, "sites": [["Ca", "2a", 0, 0, 0], ["Ca", "4i", 0.3762, 0, 0.3097], ["Cu", "4i", 0.3267, 0, 0.6645], ["Ga", "4i", 0.1089, 0, 0.4227], ["Ga", "4i", 0.2744, 0, 0.928]], "relaxed_in": "r²SCAN", "starting_structure": "a calculated one from the Alexandria database"}, "ground_state": {"method": "r²SCAN", "program": "dft", "energy_above_hull_meV_per_atom": 25, "magnetic_order": "none"}, "notes_on_the_results": {"notes": ["By Löwdin's projections, Cu's d orbitals hold 9.70 electrons, and dxy + dx²−y² − (dxz + dyz)/2 − dz² is −0.02, with z along the axis of Vzz. These counts move charge from anions to cations, so they compare only between sites with like neighbours, and to about 0.03 electron. A positive imbalance makes Vzz more positive, but uneven p orbitals, which aren't counted, often outweigh it.", "At Ca1, Ca2, Ga1 and Ga2, a coarser mesh of k-points may change the gradient by up to a quarter, or by 0.04 × 10²¹ V/m² where it is small.", "Where the asymmetry is near 1, Vzz's sign and axis say little.", "The remaining notes are on the crystal's structure and ground state.", "Another structure of this formula, one from Alexandria in space group C2/m too but with its atoms arranged differently, lies 7 meV per atom below the crystal."]}, "run_times": {"this_property": ["r²SCAN single point with electric field gradients, 2 runs (9 atoms): 22 s (960 k-points) and 28 s (2,304 k-points) on 16 vCPUs (AMD EPYC).", "r²SCAN single point (9 atoms, 480 k-points): 14 s on 16 vCPUs (AMD EPYC).", "Together these used 17 vCPU-minutes."]}}